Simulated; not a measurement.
{"formula": "C13H9N3O6S2", "space_group": "P-1", "property": "Bader charges", "method": {"name": "r²SCAN+rVV10, with Bader's analysis of the density", "program": "our DFT code", "known_error": "In our tests on over 100 crystals, our DFT code's and VASP's mean charges of an element differed by 0.01 e in the median, and by about 0.3 e at most, in perchlorates, where our DFT code's match a calculation with all the electrons."}, "notes": ["Sites are numbered by element in the order of the structure's list, and are given only where an element's atoms differ by 0.05 e or more.", "A Bader charge is not an oxidation state: in a salt it's usually smaller, and in an alloy it also counts how the atoms share the space.", "Our own script averages the atoms' charges, and gives any maximum of the density on a bond between two like atoms of a non-metal or metalloid to those atoms."], "caution": "The crystal's structure or ground state is in some doubt; see the notes after the results.", "structure": {"cell": {"a": 6.636, "b": 8.847, "c": 12.602, "alpha": 83.09, "beta": 88.13, "gamma": 71.25}, "sites": [["C", "2i", 0.0971, 0.0576, 0.2344], ["C", "2i", 0.0937, 0.0552, 0.3431], ["C", "2i", 0.1221, 0.5352, 0.7571], ["C", "2i", 0.169, 0.8994, 0.2051], ["C", "2i", 0.2232, 0.3596, 0.7505], ["C", "2i", 0.2178, 0.7791, 0.2918], ["C", "2i", 0.27, 0.2419, 0.8398], ["C", "2i", 0.2629, 0.2962, 0.652], ["C", "2i", 0.2927, 0.6208, 0.2627], ["C", "2i", 0.2983, 0.6232, 0.1538], ["C", "2i", 0.329, 0.1341, 0.6403], ["C", "2i", 0.3384, 0.0782, 0.8324], ["C", "2i", 0.3651, 0.0266, 0.7322], ["H", "2i", 0.0159, 0.5543, 0.8253], ["H", "2i", 0.0323, 0.592, 0.6845], ["H", "2i", 0.0528, 0.1657, 0.1788], ["H", "2i", 0.0475, 0.1563, 0.3891], ["H", "2i", 0.2429, 0.5922, 0.7673], ["H", "2i", 0.3404, 0.5115, 0.3177], ["H", "2i", 0.3475, 0.5215, 0.1086], ["H", "2i", 0.3527, 0.0943, 0.5617], ["H", "2i", 0.3714, -0.0072, 0.9035], ["O", "2i", 0.1736, 0.3637, 0.4737], ["O", "2i", 0.2526, 0.1824, 0.0226], ["O", "2i", 0.2446, 0.4232, 0.9618], ["O", "2i", 0.2943, 0.5232, 0.5516], ["O", "2i", 0.4511, 0.7629, 0.8065], ["O", "2i", 0.4609, 0.8118, 0.6339], ["N", "2i", 0.2527, 0.2865, 0.9491], ["N", "2i", 0.2403, 0.4035, 0.5519], ["N", "2i", 0.4315, 0.8545, 0.7236], ["S", "2i", 0.1755, 0.8631, 0.4103], ["S", "2i", 0.2152, 0.8151, 0.0866]], "relaxed_in": "r²SCAN+rVV10", "starting_structure": "a measured one from the Crystallography Open Database"}, "values": {"mean_charges_e": {"C": 0.01, "H": 0.12, "O": -0.48, "N": 0.39, "S": 0.27}, "charges_of_unlike_sites_e": {"C1": 0.02, "C2": -0.27, "C3": 0.01, "C4": -0.22, "C5": 0.08, "C6": -0.22, "C7": 0.26, "C8": 0.26, "C9": 0.02, "C10": -0.26, "C11": 0.06, "C12": 0.06, "C13": 0.28, "H1": 0.07, "H2": 0.06, "H3": 0.11, "H4": 0.12, "H5": 0.09, "H6": 0.13, "H7": 0.16, "H8": 0.16, "H9": 0.18}, "mean_basin_volumes_Å3": {"C": 9.8, "H": 5.7, "O": 16.0, "N": 7.0, "S": 24.4}}, "ground_state": {"method": "r²SCAN+rVV10", "program": "our DFT code", "energy_above_hull_meV_per_atom": 529, "magnetic_order": "none"}, "notes_on_the_results": {"notes": ["The remaining notes are on the crystal's structure and ground state.", "In our tests on crystals of molecules, so narrow a gap in r²SCAN+rVV10 was typically 25 to 40% narrower than HSE06's, which may itself be too narrow."]}, "run_times": {"this_property": ["Our DFT code, r²SCAN+rVV10 single point with Bader charges (66 atoms, 72 k-points): 1.7 min on 16 vCPUs (Intel Xeon)."]}}